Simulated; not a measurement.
{"formula": "Sr3RuO6", "space_group": "R-3", "property": "lattice thermal conductivity", "of": {"temperature_K": 600}, "method": {"name": "the phonons' Boltzmann equation with three-phonon, four-phonon and isotope scattering but none by electrons or spins, and wave-like tunnelling between branches, on forces from r²SCAN", "program": "The DFT code, phono3py 4.13 and FourPhonon 1.3, with our own scripts for the force constants", "known_error": "In our test on six metals, against the lattice's part in published calculations that have the electrons' scattering, three came within 15% and three were about 2 to 4 times too high, and four carbides and nitrides that we checked for their high values were 4 to 9 times too high."}, "notes": ["The crystal is taken as perfectly ordered, and any mixing of its elements on one kind of site, as in a solid solution, would usually lower the conductivity, and greatly if their masses differ widely.", "The conductivity is a mean over directions, for the perfect lattice as it is at 0 K, whether or not that survives to this temperature.", "The force constants were fitted to the forces in 70 randomly displaced supercells, without the long-range forces of Born charges, which need a gap.", "The forces are those of the ferromagnetic state that was calculated, at 0 K. Heat that the spins carry is left out, and so is their scattering of phonons. That scattering would lower the lattice's part, above all where the spins are disordered.", "In r²SCAN the crystal has no gap, or one of under 0.1 eV. Heat that electrons carry, which is most of a good metal's, is left out, and so is their scattering of phonons. In our test, InAs, InSb and black phosphorus, whose calculated gaps are under 0.1 eV, came within 13% of their measured conductivities. Cu, TiC and θ-TaN came within 15% of the lattice's part in published calculations that have that scattering, but W was 4 times as high. Al was about 2 to 3.5 times as high as published even without it. TiN, HfN, TaC and NbC, which were checked for their high values, were 4 to 9 times as high as published lattice parts.", "The strongest bonds set the cubic forces' share, which says little of a loosely held atom.", "The carriers' medians are weighted by the heat that each mode carries, and that of the free path needn't be the product of the other two. These medians follow whichever modes still carry the heat, so more scattering can raise them.", "Branches are counted from the lowest at each wavevector.", "The phonons' mesh has 375 wavevectors, and a listed mode's share of the heat is that of all its equivalent wavevectors together. The modes nearest Γ also stand for the longer waves that the mesh misses, so their shares, and those of the lowest frequencies, depend on the mesh.", "Tunnelling between branches is in the conductivity, and is left out of the shares of the heat and of the medians.", "An element's sites are numbered in the order in which the structure lists them.", "The heat capacity and the diffusivity too are the vibrations' alone.", "The supercells' electrons are smeared by 0.2 eV, which weakens any anomaly that comes from the Fermi surface.", "Wavevectors q are in the reciprocal axes of the conventional cell.", "The remaining notes are on the crystal's structure and ground state.", "Without a U, r²SCAN can turn an insulating oxide or halide with moments into a metal.", "r²SCAN can give a metal moments that are too large, or that the real one lacks, and can choose the wrong order."], "caution": "Some of these results are doubtful; see the notes after them.", "values": {"conductivity_W_per_m_K": 2.5, "conductivity_by_axis_W_per_m_K": {"a": 2.8, "b": 2.8, "c": 2.1}, "isotopically_pure_conductivity_W_per_m_K": 2.5, "conductivity_in_100_nm_grains_W_per_m_K": 2.0, "conductivity_by_axis_within_one_100_nm_grain_W_per_m_K": {"a": 2.1, "b": 2.1, "c": 1.7}, "frequency_below_which_heat_is_carried_in_100_nm_grains_cm-1": {"50%": 52, "90%": 162}, "percent_of_heat_by_the_lowest_three_branches_in_100_nm_grains": 74, "lattice_thermal_diffusivity_mm2_per_s": 1.0, "isochoric_heat_capacity_MJ_per_m3_K": 2.49, "heat_carriers": {"median_free_path_nm": 25, "median_speed_km_per_s": 2.7, "median_lifetime_ps": 8.9, "percent_of_heat_capacity_that_carries_half_the_heat": 0.47}, "frequency_below_which_heat_is_carried_cm-1": {"50%": 48, "90%": 134}, "percent_of_heat_by_frequency_cm-1": {"0 to 50": 54, "50 to 100": 32, "100 to 150": 6, "150 to 200": 2, "200 to 250": 0, "250 to 300": 0, "300 to 350": 0, "350 to 400": 0, "400 to 450": 0, "450 to 500": 1, "over 500": 4}, "percent_of_heat_by_branch": {"1": 21, "2": 32, "3": 28, "4": 2, "5": 1, "6": 2, "7 to 60": 14}, "modes_that_carry_the_most_heat": [{"branch": 3, "at": "q = (1/5, 0, 0)", "equivalent_wavevectors": 6, "frequency_cm-1": 44, "speed_km_per_s": 5.5, "lifetime_ps": 15, "percent_of_heat": 9.2}, {"branch": 2, "at": "q = (1/5, 0, 0)", "equivalent_wavevectors": 6, "frequency_cm-1": 25, "speed_km_per_s": 3.1, "lifetime_ps": 34, "percent_of_heat": 6.3}, {"branch": 3, "at": "q = (0, 1/5, 1/5)", "equivalent_wavevectors": 6, "frequency_cm-1": 53, "speed_km_per_s": 5.2, "lifetime_ps": 10, "percent_of_heat": 4.6}, {"branch": 2, "at": "q = (1/5, 0, 1/5)", "equivalent_wavevectors": 6, "frequency_cm-1": 28, "speed_km_per_s": 3.0, "lifetime_ps": 27, "percent_of_heat": 3.7}, {"branch": 3, "at": "q = (1/5, 0, 1/5)", "equivalent_wavevectors": 6, "frequency_cm-1": 52, "speed_km_per_s": 5.1, "lifetime_ps": 8.5, "percent_of_heat": 3.6}, {"branch": 1, "at": "q = (1/5, 0, 0)", "equivalent_wavevectors": 6, "frequency_cm-1": 18, "speed_km_per_s": 2.3, "lifetime_ps": 33, "percent_of_heat": 3.5}, {"branch": 2, "at": "q = (0, 1/5, 1/5)", "equivalent_wavevectors": 6, "frequency_cm-1": 27, "speed_km_per_s": 3.0, "lifetime_ps": 19, "percent_of_heat": 2.8}, {"branch": 3, "at": "q = (0, 0, 1/5)", "equivalent_wavevectors": 2, "frequency_cm-1": 30, "speed_km_per_s": 4.9, "lifetime_ps": 20, "percent_of_heat": 2.4}], "heat_capacity_weighted_anharmonic_linewidth_percent_of_frequency": 5.4, "cubic_forces_at_classical_thermal_displacements_percent_of_harmonic": 23, "four_phonon_percent_of_heat_carrying_phonons_scattering": 8, "tunnelling_percent_of_conductivity": 19}, "structure": {"cell": {"a": 9.814, "c": 11.336}, "sites": [["Sr", "18f", 0.0414, 0.2696, 0.2021], ["Ru", "3a", 0, 0, 0], ["Ru", "3b", 0, 0, 0.5], ["O", "18f", 0.0256, 0.1755, 0.4061], ["O", "18f", 0.0266, 0.1728, 0.9018]], "relaxed_in": "r²SCAN", "starting_structure": "a calculated one from the Alexandria database"}, "ground_state": {"method": "r²SCAN", "program": "dft", "energy_above_hull_meV_per_atom": 49, "magnetic_order": "ferromagnetic"}, "notes_on_the_results": {"notes": ["Its phonons live so long that scattering by electrons, which is left out, may well dominate. So the conductivity may be several times too high, and fall too fast with temperature.", "The conductivity would be 7% higher without four-phonon scattering, and unchanged in the relaxation-time approximation.", "Our own correction for the longest sound waves, which phono3py's mesh samples poorly, gives 15% of the conductivity.", "The grains' walls are taken to scatter every phonon. The conductivity in grains includes 0.48 W/(m K) of tunnelling, which was calculated again with the walls' scattering added to the modes' widths. The values by axis within one grain include tunnelling.", "Tunnelling isn't calculated again for the mean values without four-phonon scattering and with one isotope of each element, but is held at 0.48 W/(m K).", "By the fitted force constants, the lowest optical mode at Γ is 90 cm⁻¹, with 61% of its kinetic energy on Sr, 24% on Ru (15% on Ru1) and 15% on O (10% on O2); and the lowest mode of the waves that double the cell, at q = (1/2, 0, 1/2), is 55 cm⁻¹, with 64% of its kinetic energy on Sr, 20% on Ru (20% on Ru2) and 16% on O (14% on O1). A mode can be low because its atoms are heavy, so these shares needn't show which atom is held most loosely.", "At 600 K its phonons are strongly damped. Heat then also shifts their frequencies, which is left out, and can change the value by a third or more.", "A separate calculation of its harmonic spectrum, by frozen waves, found no imaginary mode at its own wavevectors.", "The remaining notes are on the crystal's structure and ground state.", "The crystal lies 49 meV per atom above another structure of this formula, one built by analogy with a form of Sr₃WO₆, in space group P1.", "The Ru ions lie on a symmetry axis and, by a rough count from the net moment, may have their d level partly filled. Uniform strains that split it led to no clearly lower state, but no run started from a Jahn–Teller distortion that alternates from ion to ion. So r²SCAN could have missed a gap that needs such a distortion, or an order of the orbitals or charges.", "The ground state leaves out spin–orbit coupling, which is strong on Ru, and can change or remove the moments, and with them the order and any gap."]}, "run_times": {"this_property": ["Drawing of randomly displaced supercells: 3 s on 4 vCPUs (AMD EPYC).", "r²SCAN single point, 74 runs (spin-polarised): from 50 s (60 atoms, 18 k-points) to 6.1 min (100 atoms, 36 k-points) on 16 vCPUs (AMD EPYC), summing to 2.3 h.", "phono3py and FourPhonon, phonon Boltzmann transport with three-phonon scattering and randomly sampled four-phonon processes, after a fit of force constants to given forces (20 atoms, 375 three-phonon q-points): 5.2 min on 16 vCPUs (Intel Xeon).", "Together these used 38 vCPU-hours."]}}